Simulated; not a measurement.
{"title": "On FeCl₂(10-14), one Fe atom takes 1 en", "sort": "ligand addition", "process": "A model of a step in thermal atomic layer etching. Materials and reagents are varied systematically, so this pair needn't be a known or workable etch.", "surface": "FeCl₂(10-14). The reacting atom is one of the top Fe atoms, chosen for its low coordination. It starts with 5 Cl as neighbours, of which no Cl is terminal.", "notation": "Each energy is that of its equation's right side less the left, so it's negative where energy is released. What isn't in square brackets is a gas. en is ethylenediamine.", "series": [{"series": "On chlorides, heavier halides and chlorinated surfaces, a metal atom takes 1 en", "what_changes": "the surface", "here": "FeCl₂(10-14)"}, {"series": "On the (10-14) face of a dichloride of the CdCl₂ type, a metal atom takes 1 en", "what_changes": "the compound", "here": "FeCl₂"}, {"series": "On FeCl₂(10-14), one Fe atom takes 1 of a neutral base", "what_changes": "the ligand", "here": "en"}], "method": {"slab": "The slab was cut from the crystal, at r²SCAN+rVV10's lattice, as a stoichiometric and nonpolar one whose ending the learned potential PET-MAD chose. Both its sides were relaxed in r²SCAN+rVV10 before its lowest atoms were held. Its ions start in high spin, all parallel. The searches for lower electronic states keep that order, and no Hubbard U is used. For this record DFT relaxed all but the 18 held atoms of the slab's 72 (Fe₂₄Cl₄₈), in a periodic cell of 12.71 by 12.71 Å at 68° (1.50 nm²) that is 27.5 Å high.", "dft": "Plane-wave PAW DFT in our DFT code, with a cutoff of 570 eV (around which the plane waves fade out), the Γ point alone, Gaussian smearing of 0.02 eV and a dipole correction. Each gas is one molecule in a box, at the same cutoff. Structures were converged on r²SCAN+rVV10's own forces, to 0.03 eV/Å unless a doubt says otherwise, by our optimiser, in which a learned potential only chooses the next point. Each energy is then a single point with a search for lower electronic states, magnetic ones included. The values in HSE06-D3(BJ), rev-vdW-DF2 and RPBE are such single points on r²SCAN+rVV10's structures, and not those methods' own minima or saddles. RPBE has no dispersion term, so can put a state that dispersion binds, as it does a large adsorbed molecule, far too high.", "search": "Each changed surface was searched with the potential PET-MAD-S 1.6, learned from r²SCAN without spin, with D3(BJ) added, in 144 to 480 relaxations from random starts, short hot dynamics, ligands placed anew and hops of anions. That potential was shown Mg in place of Fe, and Zn for the reacting atom. The lowest forms were then annealed and ranked again by a second learned potential, for further starts. Only forms in which every ligand is whole and bonded to the reacting atom, and no other metal atom has moved by over 1.6 Å, were counted. Those counts include a deeper search, from new starts and with more moves of anions, for the surface without its Fe atom and 2 Cl. The vacancy was also searched without the limit on moves, which gained 0.1 eV at most. Molecules' shapes and spins were searched with the learned potential OrbMol-v2. DFT relaxed the lowest one or few of each, and its own lowest is given. A lower form may exist.", "crystal": "The bulk crystal is FeCl₂ in the space group C2/m, relaxed in r²SCAN+rVV10, with a 7×7×7 mesh of k-points. It starts as a ferromagnet, and its largest moment in μB ends at 3.7 in HSE06-D3(BJ), 3.6 in RPBE, 3.5 in rev-vdW-DF2 and 3.6 in r²SCAN+rVV10."}, "known_errors": ["This sort of step hasn't been checked against measurements on surfaces.", "A search with twice the effort and another seed led DFT to a form of one of the changed surfaces over 0.1 eV lower in 11 of 46 repeated cases (by up to 1.33 eV). Those repeats were made without any deeper search. On halides, slabs with 1.5 to 2.1 times the atoms changed 12 cases' energies by 0.076 eV on average (2.1% of their mean size), and by at most 0.22. VASP, on the same structures and where it found the same total moments, changed 26 cases' energies by 0.035 eV on average (1.3% of their mean size), and by at most 0.18. A finer k-mesh changed 24 cases' energies by 0.007 eV on average (0.2% of their mean size), and by at most 0.08.", "With two or more ligands on the atom, one search alone can miss a far lower form. ", "Molecules and crystals passed our check of the changes between like cases, against measured or tabulated enthalpies, which include the vibrations that these energies lack. r²SCAN+rVV10's mean errors, with their shares of the enthalpies' mean size, were 0.17 eV (5%) for 19 sublimations of halides, 0.10 eV (9%) for 13 gaseous dimers and adducts, 0.31 eV (33%) for 9 gas reactions that each exchange two to four F for Cl (half of it from InF₃ alone) and 0.33 eV (35%) for 4 reactions that form gaseous acetylacetonates. In the first two groups its values mostly lie above the enthalpies. On r²SCAN+rVV10's structures the four shares were 4, 8, 50 and 52% in HSE06-D3(BJ); 11, 10, 39 and 46% in rev-vdW-DF2; 43, 42, 41 and 53% in RPBE; 4, 5, 35 and 24% in ωB97M-V.", "Energies are electronic ones, extrapolated to no smearing, with no zero-point, thermal or entropy terms and no spin–orbit coupling. They hold for this slab and coverage, and the slab's size wasn't varied for this case.", "These are differences between minima. No barrier was calculated, nor any decomposition of the ligands, and each gas is the one written molecule, though some would condense or form larger ones."], "doubts": ["Some of these results are doubtful; see the notes after them."], "values": [{"quantity": "energy to take up the last ligand", "definition": "[the starting surface] + en → [the surface with 1 en on its Fe atom]", "eV": {"r²SCAN+rVV10": -1.86, "HSE06-D3(BJ)": -1.77, "rev-vdW-DF2": -1.66, "RPBE": -0.73}, "agreement": "The 3 methods with dispersion agree on the sign, and span 0.20 eV, or 11% of r²SCAN+rVV10's value. RPBE, without dispersion, has the same sign as r²SCAN+rVV10."}, {"quantity": "energy for the atom to leave with its ligands", "definition": "[the surface with 1 en on its Fe atom] → [the surface without its Fe atom and 2 Cl] + FeCl₂(en)", "eV": {"r²SCAN+rVV10": 2.12, "HSE06-D3(BJ)": 3.26, "rev-vdW-DF2": 1.24, "RPBE": -0.52}, "agreement": "The 3 methods with dispersion agree on the sign, and span 2.02 eV, or 95% of r²SCAN+rVV10's value. RPBE, without dispersion, has the opposite sign to r²SCAN+rVV10."}, {"quantity": "energy for the atom to leave as its plain halide", "definition": "[the starting surface] → [the surface without its Fe atom and 2 Cl] + FeCl₂", "eV": {"r²SCAN+rVV10": 2.41, "HSE06-D3(BJ)": 3.52, "rev-vdW-DF2": 1.51, "RPBE": 0.19}, "agreement": "The 3 methods with dispersion agree on the sign, and span 2.01 eV, or 83% of r²SCAN+rVV10's value. RPBE, without dispersion, has the same sign as r²SCAN+rVV10."}, {"quantity": "energy of the whole removal from this site", "definition": "[the starting surface] + en → [the surface without its Fe atom and 2 Cl] + FeCl₂(en)", "eV": {"r²SCAN+rVV10": 0.26, "HSE06-D3(BJ)": 1.48, "rev-vdW-DF2": -0.42, "RPBE": -1.25}, "agreement": "The 3 methods with dispersion disagree on the sign, and span 1.90 eV, at least twice the size of r²SCAN+rVV10's value. RPBE, without dispersion, has the opposite sign to r²SCAN+rVV10."}, {"quantity": "energy of the whole removal from the bulk crystal", "definition": "[one Fe atom's share of the bulk crystal] + en → FeCl₂(en)", "eV": {"r²SCAN+rVV10": 0.01, "HSE06-D3(BJ)": 0.19, "rev-vdW-DF2": -0.05, "RPBE": -0.76}, "agreement": "The 3 methods with dispersion disagree on the sign, and span 0.24 eV."}], "notes": ["In RPBE and rev-vdW-DF2 a slab has next to no gap where r²SCAN+rVV10 gives it one, so those values are less sure.", "HSE06-D3(BJ)'s values are less sure, since the program warned of the starting surface, the surface with 1 en on its Fe atom and the surface without its Fe atom and 2 Cl (dispersion reference change).", "D3's coefficients for Fe switch near these structures, by a step of about 0.16 eV for each such atom, so HSE06-D3(BJ)'s values, and any that build on them, are less sure."], "states": {"about": "All of these are r²SCAN+rVV10's, unless a key names another method. An atom's number is its place in the cell, and a bonded neighbour is any atom within about 1.3 times the sum of the covalent radii. Atoms' moments are Hirshfeld's. A slab's gap and edges are those of the whole thin slab at its k-points, surface states and underside included, so they aren't the material's own. Where a molecule has no bound empty level, its LUMO is a state of its box. The dipole is the whole cell's, and is positive where its positive end is on top. Numbers differ from state to state. Positions are those of the reacting atom, its ligands and their bonded neighbours, or of the atoms around a vacancy, with the vacuum along +z.", "each": [{"state": "the starting surface", "formula": "Fe₂₄Cl₄₈", "bonded_neighbours_Å": {"Fe22": "Cl62 2.31, Cl58 2.39, Cl61 2.39, Cl59 2.41, Cl60 2.60"}, "bonds_that_tie_it_to_the_surface_Å": {"Fe22": [2.31, 2.39, 2.39, 2.41, 2.6]}, "bader_charges_e": {"Fe22": 1.3}, "moments_muB": {"cell": 96.0, "Fe22": 3.62, "sizes on the other Fe": "3.60 to 3.62"}, "gap_eV": {"r²SCAN+rVV10": 0.73, "HSE06-D3(BJ)": 3.29}, "band_edges_from_the_vacuum_eV": {"r²SCAN+rVV10": {"highest_filled": -5.53, "lowest_empty": -4.8}, "HSE06-D3(BJ)": {"highest_filled": -7.01, "lowest_empty": -3.72}}, "dipole_e_Å": 0.0, "positions_Å": "Fe22 0.01 0.09 13.73; Cl58 -0.02 -0.10 11.35; Cl59 2.34 -0.48 13.88; Cl60 -0.56 -2.44 13.88; Cl61 0.69 2.32 14.27; Cl62 -2.22 0.36 14.27"}, {"state": "the surface with 1 en on its Fe atom", "formula": "Fe₂₄C₂H₈N₂Cl₄₈", "other_starts_relaxed_by_dft_lie_higher_by_eV": [0.01, 0.43, 0.43], "bonded_neighbours_Å": {"Fe22": "N76 2.18, Cl62 2.32, Cl58 2.48, Cl60 2.49, Cl61 2.55, Cl59 2.58"}, "bonds_that_tie_it_to_the_surface_Å": {"Fe22": [2.32, 2.48, 2.49, 2.55, 2.58]}, "ligands'_bonds_to_metal_atoms_Å": ["en: N73–Fe14 2.17, N76–Fe22 2.18"], "rise_from_its_starting_place_Å": 0.19, "bader_charges_e": {"Fe22": 1.32, "N73": -1.09, "N76": -1.08, "sum over the ligands": 0.19}, "moments_muB": {"cell": 96.0, "Fe22": 3.6, "sizes on the other Fe": "3.59 to 3.64"}, "gap_eV": {"r²SCAN+rVV10": 0.52, "HSE06-D3(BJ)": 3.06}, "band_edges_from_the_vacuum_eV": {"r²SCAN+rVV10": {"highest_filled": -3.92, "lowest_empty": -3.4}, "HSE06-D3(BJ)": {"highest_filled": -5.41, "lowest_empty": -2.35}}, "dipole_e_Å": 1.15, "positions_Å": "Fe14 -2.84 -1.89 13.93; Fe22 -0.12 -0.10 13.92; Cl58 0.03 -0.11 11.45; Cl59 2.43 -0.48 13.85; Cl60 -0.45 -2.57 13.83; Cl61 0.67 2.30 14.25; Cl62 -2.37 0.46 14.02; N73 -2.73 -2.08 16.09; C74 -1.54 -1.98 16.95; C75 -0.94 -0.58 17.04; N76 0.16 -0.34 16.08; H77 -3.16 -2.99 16.22; H78 -3.43 -1.40 16.39; H79 -1.80 -2.30 17.97; H80 -0.80 -2.69 16.58; H81 -0.57 -0.44 18.06; H82 -1.71 0.17 16.86; H83 0.60 0.55 16.30; H84 0.88 -1.05 16.19"}, {"state": "en", "formula": "C₂H₈N₂", "other_starts_relaxed_by_dft_lie_higher_by_eV": [0.15], "bader_charges_e": {"N4": -1.04}}, {"state": "the surface without its Fe atom and 2 Cl", "formula": "Fe₂₃Cl₄₆", "other_starts_relaxed_by_dft_lie_higher_by_eV": [0.99], "bonded_neighbours_Å": {"Cl57": "Fe23 2.36, Fe22 2.37", "Cl58": "Fe21 2.25, Fe22 2.45", "Cl59": "Fe14 2.23, Fe23 2.47", "Fe22": "Cl57 2.37, Cl58 2.45, Cl51 2.47, Cl47 2.47, Cl56 2.51, Cl45 2.57", "Fe23": "Cl57 2.36, Cl54 2.46, Cl51 2.47, Cl59 2.47, Cl43 2.53, Cl49 2.56", "Fe21": "Cl58 2.25, Cl63 2.27, Cl56 2.31, Cl55 2.32", "Fe14": "Cl59 2.23, Cl60 2.28, Cl43 2.31, Cl44 2.35"}, "moments_muB": {"cell": 92.0, "sizes on the other Fe": "3.52 to 3.66"}, "gap_eV": {"r²SCAN+rVV10": 0.65, "HSE06-D3(BJ)": 3.09}, "dipole_e_Å": 0.1, "positions_Å": "Fe14 1.84 9.20 13.54; Fe21 8.32 13.50 13.52; Fe22 7.15 11.31 11.53; Fe23 4.30 9.38 11.49; Cl57 4.81 11.68 11.45; Cl58 7.26 11.57 13.97; Cl59 4.03 9.35 13.95"}, {"state": "FeCl₂(en)", "formula": "FeC₂H₈N₂Cl₂", "bonded_neighbours_Å": {"Fe1": "N4 2.17, N7 2.17, Cl2 2.19, Cl3 2.19"}, "bader_charges_e": {"Fe1": 1.23, "Cl2": -0.71, "Cl3": -0.71, "N4": -1.08, "N7": -1.08}, "moments_muB": {"molecule": 4.0, "Fe1": 3.53, "Cl2": 0.17, "Cl3": 0.17}, "homo_lumo_gap_eV": {"r²SCAN+rVV10": 1.65, "HSE06-D3(BJ)": 4.28}, "positions_Å": "Fe1 7.61 8.75 8.47; Cl2 6.01 7.26 8.24; Cl3 8.08 10.80 9.08; N4 9.24 7.58 9.29; C5 10.01 6.99 8.17; C6 10.15 8.04 7.08; N7 8.81 8.50 6.68; H8 8.90 6.86 9.91; H9 9.82 8.21 9.83; H10 10.99 6.63 8.47; H11 9.43 6.14 7.79; H12 10.73 7.63 6.24; H13 10.69 8.90 7.47; H14 8.87 9.37 6.15; H15 8.35 7.81 6.09"}, {"state": "FeCl₂", "formula": "FeCl₂", "bonded_neighbours_Å": {"Fe1": "Cl2 2.11, Cl3 2.11"}, "bader_charges_e": {"Fe1": 1.21, "Cl3": -0.6}, "moments_muB": {"molecule": 4.0, "Fe1": 3.66, "Cl2": 0.17, "Cl3": 0.17}}]}, "notes_on_the_results": {"doubts": ["In the surface without its Fe atom and 2 Cl two Fe atoms are only 2.65 Å apart, against 3.41 at the start, so they may have bonded.", "Against the bulk crystal the vacancy costs 0.25 eV in r²SCAN+rVV10 but 1.29 in HSE06-D3(BJ), so its form may be peculiar to the former."]}, "run_times": ["r²SCAN+rVV10 relaxation in our DFT code, with the learned potential PET-MAD choosing the steps, 9 runs (69 to 84 atoms): 390 to 3,194 s each on 16 vCPUs (AMD EPYC, Intel Xeon).", "r²SCAN+rVV10 single point in our DFT code, with a search for lower electronic states, 9 runs (69 to 84 atoms): 267 to 1,812 s each on 16 vCPUs (AMD EPYC, Intel Xeon 6975P-C, Intel Xeon Platinum 8259CL).", "search for low forms with the learned potential PET-MAD and D3(BJ), 5 runs (69 to 84 atoms): 476 to 1,119 s each on 16 vCPUs (AMD EPYC, Intel Xeon).", "search for low forms with the learned potential PET-MAD and D3(BJ) (72 atoms): 801 s on 32 vCPUs (Intel Xeon).", "rev-vdW-DF2 single point in our DFT code, with a search for lower electronic states, 4 runs (69 to 84 atoms): 114 to 335 s each on 16 vCPUs (AMD EPYC, AMD EPYC 9755).", "RPBE single point in our DFT code, with a search for lower electronic states, 4 runs (69 to 84 atoms): 156 to 322 s each on 16 vCPUs (AMD EPYC, AMD EPYC 9755).", "HSE06-D3(BJ) single point in our DFT code, with a search for lower electronic states, 3 runs (69 to 72 atoms): 55 to 69 s each on one H200.", "anneals by molecular dynamics, and relaxations with a learned potential, and not DFT, 3 runs (69 to 84 atoms): 43 to 119 s each on one shared H100.", "HSE06-D3(BJ) single point in our DFT code, with a search for lower electronic states (84 atoms): 81 s on one H100.", "search for a molecule's low forms with the learned potential OrbMol-v2, 3 runs (3 to 15 atoms): 28 to 77 s each on 8 vCPUs (AMD EPYC).", "r²SCAN+rVV10 relaxation of a molecule in our DFT code, with the learned potential OrbMol-v2 choosing the steps, 4 runs (3 to 15 atoms): 18 to 335 s each on 16 vCPUs (AMD EPYC, Intel Xeon).", "r²SCAN+rVV10 single point of a molecule in our DFT code, with a search for lower electronic states, 3 runs (3 to 12 atoms): 40 to 71 s each on 8 vCPUs (AMD EPYC).", "rev-vdW-DF2 single point of a molecule in our DFT code, with a search for lower electronic states, 2 runs (3 to 12 atoms): 26 to 40 s each on 8 vCPUs (AMD EPYC).", "RPBE single point of a molecule in our DFT code, with a search for lower electronic states, 2 runs (3 to 12 atoms): 15 to 18 s each on 8 vCPUs (AMD EPYC).", "HSE06-D3(BJ) single point of a molecule in our DFT code, with a search for lower electronic states (12 atoms): 32 s on 8 vCPUs (AMD EPYC).", "ωB97M-V single point of a molecule in our DFT code, with a search for lower electronic states (12 atoms): 86 s on 8 vCPUs (AMD EPYC).", "r²SCAN+rVV10 single point of a molecule in our DFT code, with a search for lower electronic states (15 atoms): 190 s on 16 vCPUs (Intel Xeon).", "rev-vdW-DF2 single point of a molecule in our DFT code, with a search for lower electronic states (15 atoms): 60 s on 16 vCPUs (Intel Xeon 6975P-C).", "RPBE single point of a molecule in our DFT code, with a search for lower electronic states (15 atoms): 30 s on 16 vCPUs (AMD EPYC 9755).", "HSE06-D3(BJ) single point of a molecule in our DFT code, with a search for lower electronic states (15 atoms): 17 s on one H100.", "ωB97M-V single point of a molecule in our DFT code, with a search for lower electronic states, 2 runs (3 to 15 atoms): 23 to 31 s each on one H100.", "HSE06-D3(BJ) single point of a molecule in our DFT code, with a search for lower electronic states (3 atoms): 13 s on one H200.", "r²SCAN+rVV10 single point of the bulk crystal in our DFT code, with a search for lower electronic states (3 atoms): 26 s on 16 vCPUs (AMD EPYC).", "rev-vdW-DF2 single point of the bulk crystal in our DFT code, with a search for lower electronic states (3 atoms): 12 s on 16 vCPUs (AMD EPYC).", "RPBE single point of the bulk crystal in our DFT code, with a search for lower electronic states (3 atoms): 18 s on 16 vCPUs (AMD EPYC).", "HSE06-D3(BJ) single point of the bulk crystal in our DFT code, with a search for lower electronic states (3 atoms): 410 s on 16 vCPUs (AMD EPYC)."]}